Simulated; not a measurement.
{"formula": "InAlSb2", "space_group": "I-42d", "property": "a calculation that gave no result", "of": {"calculation": "a search for hops corrected by DFT", "settings": {"ion": "Sb", "by": "interstitial", "charge": 0, "directions": 1}}, "method": {"name": "a search for hops corrected by DFT, for the crystal as relaxed in r²SCAN+rVV10", "program": "UPET 0.3.1, and the DFT code"}, "notes": ["The remaining notes are on the crystal's structure and ground state.", "Without spin–orbit coupling, a narrow gap in r²SCAN+rVV10 of a compound of Sb, Te, Hg or Tl can be too wide as well as too narrow.", "With spin–orbit coupling a gap in r²SCAN+rVV10 is usually too narrow, so it needn't be nearer the real one than the gap without."], "structure": {"cell": {"a": 6.335, "c": 12.634}, "sites": [["In", "4a", 0, 0, 0], ["Al", "4b", 0, 0, 0.5], ["Sb", "8d", 0.271, 0.25, 0.125]], "relaxed_in": "r²SCAN+rVV10", "starting_structure": "a calculated one from the Alexandria database"}, "ground_state": {"method": "r²SCAN+rVV10", "program": "dft", "energy_above_hull_meV_per_atom": 0, "magnetic_order": "none"}, "notes_on_the_results": {"notes": ["No barrier is given for interstitial Sb in a neutral cell, since DFT didn't settle the saddle in 10 steps from the learned potential's structure. The search ran in the learned potential PET-MAD, in a supercell of 64 atoms that repeats every 12.7 Å, with the crystal's lattice held. The supercell is neutral, but its interstitial may pass charge to the crystal's bands, and a real one may be charged. As the potential relaxes it in this supercell, without DFT, the interstitial can rest in several forms. Form A is a pair of Sb atoms 2.77 Å apart that share one Sb site. Form B, which is 0.06 eV higher, is at (0.14, 0.31, 0.32), with 1 In at 2.70 Å and 2 Sb at 2.81 Å (1 atom of In has moved 1.2 Å). Form C, which is 0.12 eV higher, is a pair of Sb atoms 2.76 Å apart that share one Sb site. Form D, which is 0.26 eV higher, is at (0.25, 0.27, 0.38), with 2 Al at 2.90 Å, 2 In at 3.02 Å and 6 Sb at 3.19 to 3.23 Å. In r²SCAN+rVV10, form A is the lowest, and form C is 0.28 eV higher and form B is 0.32 eV higher. As DFT relaxed form B, an atom moved 0.8 Å, so its energy may be another form's. Energies are counted from the interstitial's lowest form, and the potential's values, in the same supercell, are in brackets. Those, and the lengths of the hops, come from structures that the potential relaxed and DFT didn't. The interstitial's hops calculated in r²SCAN+rVV10 are one from form A to form B, in which 2 atoms move together, by 2.08 and 1.49 Å, with its saddle at 0.17 eV (0.40); one from form D to form B, of 1.05 Å, at 1.62 eV (0.33). DFT's steps broke off before they had settled the saddle at 1.62 eV, so that energy is only the last step's, and is no result. The potential's own energies, on structures that it relaxed and DFT didn't, give 0.40 eV in this supercell. DFT has no energy for the saddle that limits the path, and each figure that it has comes from a run that broke down, so it is no result. For such a defect a potential can be much farther from DFT than for a simple ion in a salt. In the supercell the potential has 0.40 eV for the saddle that limits its own easiest path, and on the same structures, with no atom moved, a second potential, PET-OMat, has 0.30 eV."]}, "run_times": {"this_calculation": ["The learned potential PET-MAD, relaxations and nudged elastic bands for an interstitial's hops (65 atoms, at least 29 paths, minima and saddles relaxed again with 321 atoms): 65 min on 16 vCPUs (AMD EPYC).", "The learned potential PET-MAD, finite-difference Hessian to precondition DFT's steps, 5 runs (65 atoms): 57 to 58 s each on 4 vCPUs (AMD EPYC), summing to 4.8 min.", "r²SCAN+rVV10 single point, 23 runs (65 atoms, 1 k-point, spin-polarised): 17 to 36 s each on 16 vCPUs, summing to 10 min.", "Together these used 20 vCPU-hours."]}}